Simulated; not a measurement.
{"formula": "Sc6TeO12", "space_group": "R-3", "property": "dielectric response", "method": {"name": "r²SCAN perturbation theory, at 0 K", "program": "dft", "known_error": "In our tests against measurements, in r²SCAN, electronic permittivities under 5, in transition metals' compounds, were typically 10% off (4 crystals), and static ones under 20 were 4% off (85, mostly measured at room temperature)."}, "notes": ["The indices and the reflectance, at normal incidence, hold well below the gap and above the vibrations, and the polarisability is by Clausius and Mossotti's relation. A single permittivity is a mean over directions, and the single index and the reflectance follow from the mean electronic permittivity. The principal indices are listed lowest first, and the birefringence is their spread.", "Tensors have x along a and y in the plane of a and b, and a Born tensor is that of the atom at its site's listed position, with a row for each direction of the field. An element's sites are numbered in the structure's order.", "The listed frequencies are harmonic, at Γ and transverse, with each degenerate set given once. Stability away from Γ wasn't calculated.", "The values leave out spin–orbit coupling.", "The remaining notes are on the crystal's structure and ground state.", "The gap in r²SCAN is typically 20 to 30% too narrow, by our tests."], "values": {"static_permittivity": 17.8, "electronic_permittivity": 4.34, "ionic_permittivity": 13.5, "refractive_index": 2.08, "principal_refractive_indices": [2.058, 2.097, 2.097], "birefringence": 0.039, "reflectance_below_the_gap": 0.124, "electronic_polarisability_Å3_per_formula_unit": 27.2, "static_permittivity_tensor": [[18.1, 0, 0], [0, 18.1, 0], [0, 0, 17.1]], "electronic_permittivity_tensor": [[4.4, 0, 0], [0, 4.4, 0], [0, 0, 4.24]], "born_charges_e": [{"site": "Sc", "mean": 3.85, "tensor": [[4.16, 0.21, -0.38], [0.12, 3.55, -0.11], [-0.46, 0.16, 3.83]]}, {"site": "Te", "mean": 5.44, "tensor": [[5.73, -0.21, 0], [0.21, 5.73, 0], [0, 0, 4.85]]}, {"site": "O1", "mean": -2.55, "tensor": [[-2.75, -0.35, -0.09], [-0.31, -2.64, 0.2], [-0.1, 0.07, -2.26]]}, {"site": "O2", "mean": -2.21, "tensor": [[-2.01, 0.41, -0.12], [0.4, -2.23, 0.36], [-0.18, 0.44, -2.39]]}], "infrared_active_frequencies_cm-1": [166, 171, 225, 225, 286, 293, 325, 359, 370, 387, 420, 435, 468, 471, 557, 602, 661, 680], "permittivity_that_each_adds": [2.73, 0.7, 0.14, 1.11, 1.2, 0.77, 0.46, 0.02, 1.96, 1.46, 1.36, 0.13, 0.01, 1.08, 0.03, 0.01, 0.11, 0.19], "other_optical_frequencies_cm-1": [154, 170, 225, 226, 255, 267, 341, 357, 370, 383, 420, 464, 471, 492, 564, 617, 702, 756], "highest_polar_longitudinal_frequency_cm-1": 767}, "structure": {"cell": {"a": 9.253, "c": 8.736}, "sites": [["Sc", "18f", 0.0341, 0.249, 0.64], ["Te", "3a", 0, 0, 0], ["O", "18f", 0.0252, 0.2182, 0.3959], ["O", "18f", 0.0286, 0.1881, 0.8821]], "relaxed_in": "r²SCAN", "starting_structure": "a calculated one from the Materials Cloud three-dimensional crystals database, as copied in the data set Massive Atomic Diversity"}, "ground_state": {"method": "r²SCAN", "program": "dft", "energy_above_hull_meV_per_atom": 0, "magnetic_order": "none"}, "notes_on_the_results": {"notes": ["Of the 13.5 that the ions add to the mean permittivity, 2.73 comes from the vibration at 166 cm⁻¹ (kinetic energy 41% Sc, 36% O and 22% Te), 1.96 from that at 370 cm⁻¹ (77% O and 20% Sc) and 1.46 from that at 387 cm⁻¹ (88% O and 11% Sc). The polar vibrations' mean frequency, weighted by what each adds and taken over inverse squares, is 251 cm⁻¹.", "The lowest optical vibration's kinetic energy is 71% Sc and 29% O, and the highest one's 99% O.", "The structure's symmetry forbids piezoelectricity."]}, "run_times": {"this_property": ["r²SCAN DFPT Γ-point phonons, permittivity and Born charges with their ground state (19 atoms, 54 k-points, 96-point k-mesh for the field's response in a reduced basis): 6.6 min on 16 vCPUs (AMD EPYC)."]}}